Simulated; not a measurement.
{"material": "amorphous Si₆₇La₂₇Ba₆ oxide", "family": "optical oxide films and glasses", "design": {"base": "Si", "second": "La", "second_percent": 27, "third": "Ba", "third_percent": 6, "fourth": null, "fourth_percent": 0}, "nominal_atomic_percent": {"Ba": 2.14, "La": 9.63, "O": 64.35, "Si": 23.89}, "method": "One cell of this glass, which learned potentials quenched from the melt and DFT then relaxed. One cell's values scatter about the glass's. Springs kept the hot anions from pairing. So fast a quench leaves more disorder than a real glass has, and the composition may really crystallise or unmix. VASP then calculated the cells in r²SCAN+rVV10 at one k-point, without spin. A cell counts as relaxed if no force is over 0.15 eV/Å. A learned potential proposes how the ions follow a strain or a field, and directions in which it slides are pinned. That can leave one cell's modulus a fifth too high. The moduli are Voigt's averages, an upper bound. Neighbours are counted within 1.32 times the cation's usual distance to its three nearest anions, and their means are over the cations. The mean bond length averages each kind of bond's median. The formation energy is from the elements' crystals and molecules, whose runs had their own cutoff and k-meshes, with no correction. The electrons' responses are plain r²SCAN's. The spectrum is of independent electrons on a finer mesh, with the empty bands raised by HSE06's shift. Tauc's line is fitted where α is 30,000 to 200,000 per cm, and no gap is given where it ends well below the cells' lowest transitions. The index is at 633 nm, from ε∞ in a finite field, with that spectrum's dispersion.", "check_against_measurements": {"summary": "Against measurements on dense films and bulk glasses of oxides and oxynitrides, this method's mean error, and its root-mean-square error in a change, were: density 1% low and 5% (45 cases); Young's modulus 18% low and 21% (29 cases); index 1% high and 3% (34 cases); dielectric constant κ 3% low and 37% (76 cases); Tauc gap 13% low and 23% (31 cases, and 1 with no value). Over amorphous materials of all sorts, they were 1% high and 2% for 50 bond lengths, and 1% high and 13% for 53 coordination numbers. No formation energy or thermal conductivity was compared.", "properties": {"density": {"bar": "met", "least_change_taken_as_resolved": "12%"}, "Young's modulus": {"bar": "missed, with an error in a change of 21% (23% among films), against a bar of 11% and 64% for predicting no change", "least_change_taken_as_resolved": "26%"}, "refractive index": {"bar": "missed, with an error in a change of 4.1% among films, against a bar of 3.5% and 19% for predicting no change", "least_change_taken_as_resolved": "7%"}, "dielectric constant κ": {"bar": "missed, with an error in a change of 37% (45% among films), against a bar of 15% and 90% for predicting no change", "least_change_taken_as_resolved": "57%"}, "Tauc gap": {"bar": "missed, with an error in a change of 23%, against a bar of 9% and 39% for predicting no change", "least_change_taken_as_resolved": "26%"}, "mean bond length": {"bar": "missed, with an error in a change of 2.7% among films, against a bar of 2% and 22% for predicting no change", "least_change_taken_as_resolved": "4%"}, "mean coordination number": {"bar": "missed, with an error in a change of 13% (15% among films), against a bar of 10% and 69% for predicting no change", "least_change_taken_as_resolved": "17%"}}}, "atoms_in_the_cell": {"Ba": 2, "La": 10, "O": 65, "Si": 24}, "density_g_per_cm3": 4.088, "youngs_modulus_gpa": 82.207, "mean_coordination": 5.25, "mean_bond_length_angstrom": 2.095, "formation_energy_ev_per_atom": -3.26, "static_dielectric_constant": 10.772, "refractive_index": 1.73, "tauc_gap_ev": 6.377, "bulk_modulus_gpa": 69.652, "shear_modulus_gpa": 31.538, "electronic_dielectric_constant": 2.948, "hse06_gap_between_levels_at_gamma_ev": 6.142, "failures": [], "structure_from_the_learned_potential": {"cubic_cell_side_angstrom": 11.141, "positions_angstrom": {"Ba": [[7.553, 1.337, 0.763], [9.481, 10.133, 5.473]], "La": [[5.444, 0.936, 5.662], [3.967, 3.232, 2.866], [0.558, 6.02, 1.014], [2.132, 9.597, 9.631], [1.21, 2.408, 0.237], [8.481, 5.976, 4.267], [6.907, 6.347, 10.607], [5.302, 8.529, 7.143], [9.386, 3.66, 9.166], [2.08, 2.356, 7.033]], "O": [[2.91, 7.696, 7.991], [2.675, 10.225, 2.912], [2.809, 4.126, 0.524], [8.083, 0.92, 6.653], [10.451, 0.983, 1.401], [7.47, 8.358, 0.831], [3.014, 7.491, 4.746], [9.393, 10.084, 0.284], [9.68, 5.581, 6.296], [0.058, 10.829, 3.351], [0.05, 8.783, 9.497], [5.722, 4.545, 6.839], [3.134, 5.243, 6.816], [9.932, 7.418, 0.828], [0.416, 0.369, 10.29], [0.433, 7.101, 5.399], [4.731, 3.688, 9.736], [1.429, 9.49, 5.525], [0.135, 2.683, 2.851], [10.576, 5.281, 3.134], [6.562, 10.289, 10.884], [5.5, 7.911, 4.032], [7.017, 6.735, 6.275], [4.455, 1.911, 7.661], [3.884, 3.2, 5.37], [4.663, 5.492, 4.58], [4.511, 9.728, 9.21], [3.821, 6.629, 2.375], [0.776, 6.046, 7.771], [3.972, 10.043, 6.171], [8.692, 8.149, 9.736], [5.121, 8.118, 0.649], [0.965, 8.335, 3.225], [6.649, 10.769, 8.34], [8.245, 3.646, 2.714], [1.918, 4.559, 2.995], [7.855, 4.156, 0.11], [6.653, 9.896, 5.279], [5.185, 1.126, 10.057], [4.545, 5.883, 11.082], [10.975, 4.233, 10.781], [0.488, 3.787, 5.192], [10.021, 7.968, 7.316], [2.668, 2.137, 9.471], [4.617, 0.891, 3.402], [5.747, 6.657, 8.528], [7.776, 5.153, 8.513], [1.896, 10.927, 7.686], [5.881, 3.347, 1.606], [10.662, 2.723, 7.32], [2.631, 5.321, 9.341], [6.554, 9.84, 2.58], [8.406, 1.448, 9.348], [8.859, 1.242, 3.36], [2.891, 1.378, 1.596], [10.703, 1.403, 4.962], [8.2, 8.24, 3.963], [8.972, 3.325, 5.124], [4.615, 10.471, 1.19], [2.51, 0.869, 5.441], [0.79, 9.863, 1.059], [9.23, 10.248, 8.204], [7.017, 5.818, 2.006], [6.587, 2.444, 4.359], [2.447, 7.531, 0.289]], "Si": [[4.269, 2.198, 9.223], [10.807, 10.873, 0.396], [2.457, 10.592, 6.206], [1.147, 9.847, 2.64], [10.554, 1.231, 3.199], [3.744, 0.164, 2.271], [4.262, 6.908, 3.893], [1.515, 8.077, 4.751], [6.006, 9.433, 1.074], [0.502, 4.148, 3.584], [8.147, 0.394, 8.149], [2.409, 6.183, 7.977], [8.952, 8.512, 0.23], [10.399, 2.807, 5.745], [9.822, 8.802, 8.708], [7.191, 4.286, 1.609], [6.763, 8.975, 3.959], [3.644, 4.679, 10.428], [10.782, 6.607, 6.743], [5.637, 10.76, 9.63], [4.373, 4.606, 5.949], [6.656, 5.745, 7.495], [8.09, 2.586, 3.957], [3.879, 7.116, 0.826]]}}, "structure_relaxed_by_dft": {"cubic_cell_side_angstrom": 11.112, "positions_angstrom": {"Ba": [[7.529, 1.318, 0.79], [9.474, 10.111, 5.457]], "La": [[5.454, 0.937, 5.662], [3.975, 3.217, 2.871], [0.572, 5.995, 1.02], [2.122, 9.578, 9.593], [1.211, 2.395, 0.253], [8.452, 5.956, 4.253], [6.862, 6.34, 10.573], [5.275, 8.518, 7.112], [9.347, 3.665, 9.159], [2.066, 2.333, 7.015]], "O": [[2.894, 7.689, 7.958], [2.703, 10.152, 2.889], [2.792, 4.123, 0.534], [8.078, 0.947, 6.625], [10.421, 0.976, 1.416], [7.454, 8.325, 0.84], [3.009, 7.459, 4.751], [9.366, 10.053, 0.287], [9.639, 5.527, 6.302], [0.096, 10.804, 3.356], [0.037, 8.761, 9.47], [5.707, 4.529, 6.826], [3.121, 5.234, 6.788], [9.914, 7.383, 0.812], [0.403, 0.383, 10.259], [0.414, 7.055, 5.378], [4.736, 3.692, 9.717], [1.406, 9.447, 5.512], [0.16, 2.673, 2.854], [10.553, 5.258, 3.136], [6.573, 10.254, 10.837], [5.485, 7.903, 4.012], [6.985, 6.727, 6.248], [4.46, 1.906, 7.641], [3.865, 3.179, 5.36], [4.664, 5.466, 4.555], [4.499, 9.708, 9.181], [3.797, 6.626, 2.365], [0.762, 6.034, 7.76], [3.954, 10.025, 6.125], [8.652, 8.122, 9.703], [5.115, 8.107, 0.641], [0.967, 8.289, 3.206], [6.622, 10.763, 8.291], [8.24, 3.618, 2.685], [1.941, 4.555, 3.024], [7.843, 4.19, 0.101], [6.645, 9.875, 5.276], [5.182, 1.13, 10.048], [4.521, 5.883, 11.051], [10.951, 4.209, 10.762], [0.486, 3.779, 5.203], [9.972, 7.938, 7.285], [2.67, 2.14, 9.453], [4.618, 0.882, 3.401], [5.708, 6.651, 8.503], [7.747, 5.168, 8.502], [1.895, 10.911, 7.654], [5.872, 3.328, 1.578], [10.63, 2.709, 7.326], [2.62, 5.307, 9.314], [6.565, 9.829, 2.573], [8.373, 1.448, 9.335], [8.834, 1.224, 3.366], [2.876, 1.356, 1.597], [10.672, 1.402, 4.964], [8.195, 8.221, 3.96], [8.944, 3.321, 5.109], [4.634, 10.458, 1.174], [2.461, 0.869, 5.391], [0.796, 9.842, 1.05], [9.194, 10.223, 8.174], [6.975, 5.799, 2.043], [6.552, 2.478, 4.336], [2.43, 7.539, 0.282]], "Si": [[4.274, 2.199, 9.203], [10.774, 10.846, 0.396], [2.434, 10.567, 6.164], [1.162, 9.806, 2.63], [10.539, 1.224, 3.207], [3.751, 0.152, 2.267], [4.254, 6.888, 3.88], [1.502, 8.03, 4.74], [6.018, 9.409, 1.067], [0.518, 4.137, 3.595], [8.126, 0.405, 8.122], [2.396, 6.171, 7.951], [8.933, 8.48, 0.227], [10.359, 2.805, 5.752], [9.783, 8.776, 8.675], [7.176, 4.278, 1.602], [6.756, 8.958, 3.95], [3.631, 4.67, 10.403], [10.735, 6.57, 6.726], [5.631, 10.739, 9.6], [4.361, 4.588, 5.929], [6.629, 5.74, 7.475], [8.064, 2.577, 3.944], [3.864, 7.122, 0.82]]}}, "run_times": ["melt and quench on the learned potential PET-MAD-S 1.6 (with VASP's single points, to correct its pressure), 6 runs (98 to 104 atoms): 7,588 to 11,024 s each on 4 vCPUs (AMD EPYC).", "r²SCAN+rVV10 relaxation in VASP, 6 runs (98 to 104 atoms): 388 to 2,863 s each on 16 vCPUs (AMD EPYC).", "r²SCAN response to a field in VASP, 4 runs (101 to 104 atoms): 1,734 to 2,878 s each on 16 vCPUs (AMD EPYC).", "r²SCAN response to a field in VASP (again, by damped steps, as the Born charges had missed their sum rule) (101 atoms): 2,984 s on 16 vCPUs (AMD EPYC).", "r²SCAN+rVV10 force constants in VASP, 4 runs (101 to 104 atoms): 960 to 1,885 s each on 16 vCPUs (AMD EPYC).", "r²SCAN+rVV10 elastic constants in VASP, 6 runs (98 to 104 atoms): 964 to 1,851 s each on 16 vCPUs (AMD EPYC, Intel Xeon).", "HSE06 levels in VASP, 4 runs (101 to 104 atoms): 243 to 637 s each on 16 vCPUs (AMD EPYC).", "r²SCAN optical spectrum in VASP, 4 runs (101 to 104 atoms): 883 to 1,137 s each on 16 vCPUs (AMD EPYC)."]}